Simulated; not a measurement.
{"formula": "TmV6Sn6", "space_group": "P6/mmm", "property": "plasma frequency and Fermi velocity", "method": {"name": "r²SCAN", "program": "Our DFT code and BoltzTraP2 26.3.1", "known_error": "In our tests on 28 metals, its plasma frequencies missed the measured ones by 13% in the median and were mostly too high, most of all in the magnets Fe and FeSn, at 1.7 and 2.6 times the measured."}, "notes": ["BoltzTraP2 interpolated the bands from 198 irreducible k-points. The sums over the Fermi surface are at 300 K, without spin–orbit coupling. The plasma frequency is Drude's, unscreened. All electrons are taken to have one mean free path λ, which isn't calculated. Correlations that make electrons heavier are left out.", "The remaining notes are on the crystal's structure and ground state.", "Tm is calculated as trivalent, with its 4f electrons held in the core, so their moment and levels are left out. Its PAW file is pslibrary's, regenerated with an added f projector that was set by agreement with VASP.", "The ground state's values with spin–orbit coupling are our DFT code's without it, plus the changes that VASP finds in r²SCAN, since our DFT code can't add it with our PAW files that hold 4f electrons in the core."], "values": {"plasma_frequency_eV": 1.92, "rms_fermi_velocity_1e5_m_per_s": 3.11, "resistivity_times_mean_free_path_1e-16_ohm_m2": 44.7, "lowest_plasma_frequency_eV": 1.73, "highest_plasma_frequency_eV": 2.01, "resistivity_times_mean_free_path_along_best_axis_1e-16_ohm_m2": 42.1, "resistivity_times_mean_free_path_along_worst_axis_1e-16_ohm_m2": 51.1}, "structure": {"cell": {"a": 5.462, "c": 9.206}, "sites": [["Tm", "1a", 0, 0, 0], ["V", "6i", 0.5, 0, 0.2481], ["Sn", "2c", "1/3", "2/3", 0], ["Sn", "2d", "1/3", "2/3", 0.5], ["Sn", "2e", 0, 0, 0.3275]], "relaxed_in": "r²SCAN", "starting_structure": "a calculated one from the Open Quantum Materials Database"}, "ground_state": {"method": "r²SCAN", "program": "our DFT code", "energy_above_hull_meV_per_atom": 0, "magnetic_order_without_4f_moments": "none"}, "notes_on_the_results": {"notes": ["The plasma frequency is 2.01 eV in the ab plane and 1.73 along c, with a root mean square of 1.92. On their own k-mesh, these sums have 0.27 states per eV and atom at the Fermi level.", "The resistivity times λ is 42.1 × 10⁻¹⁶ Ω m² in the ab plane and 51.1 along c, with a harmonic mean of 44.7."]}, "run_times": {"this_property": ["Our DFT code, r²SCAN single point with band energies (13 atoms, 245 k-points, bands at 36 k-points): 19 s on 4 vCPUs (AMD EPYC).", "Our DFT code, r²SCAN single point with band energies, 4 runs (13 atoms, 245 k-points): from 12 s (bands at 76 k-points) to 25 s (bands at 320 k-points) on 16 vCPUs (AMD EPYC), summing to 76 s.", "BoltzTraP2, band interpolation and Boltzmann transport, 3 runs (13 atoms, 9 bands): from 3 s (36 irreducible k-points) to 4 s (76 irreducible k-points) on 4 vCPUs (Intel Xeon), summing to 10 s.", "Together these used 22 vCPU-minutes."]}}